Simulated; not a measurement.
{"property": "binding of a point defect to a dislocation", "host": "SiC", "host_structure": "zinc-blende", "dislocation": "30° Shockley partial", "burgers_vector": "1/6⟨112⟩, 1.78 Å long", "line": "⟨110⟩", "glide_plane": "{111}", "core": "C core", "form": "glide set, with its core atoms paired along the line", "defect": "interstitial Si", "series": ["Interstitials at the 30° Shockley partial (C core) in 3C-SiC, by defect", "Interstitial Si at the dislocations of 3C-SiC, by dislocation"], "definition": "The defect's energy in the perfect crystal less that at its best place found at the core, each over the same cell without it, so that a positive value means attraction. The defect is defined by the atoms added and removed, and may take any shape. The main value has the Fermi level at the middle of each method's own gap, and on each side the charge that HSE06 makes stable there, among those found. The cores' own bands keep their filling.", "cell": "A periodic cell of 576 atoms, 12.3 Å long along the line, has two straight dislocations of opposite sign, joined by a ribbon of intrinsic stacking fault. Each lies 15 Å from the nearest other, and the cell was strained to cancel its mean stress, except along the line. The two cores are chemically unlike. One dislocation takes the defect.", "method": "Plane-wave PAW DFT in our DFT code, at 0 K, with no vibrations or spin–orbit coupling. Every run has a cutoff of 330 eV (the middle of its fade, and below the program's default for many elements) and Gaussian smearing of 0.01 eV. r²SCAN relaxed the structures, at its own lattice. The values in HSE06 and a dielectric-dependent r²SCAN hybrid (15.3% exact exchange, which is 1/ε∞ in r²SCAN) are single points on those. Each supercell's energy follows our DFT code's search for lower electronic states, magnetic ones included. The reference is a perfect supercell of 576 atoms with the same length along the line. Forces are under 0.02 eV/Å, at the k-point (¼, ¼, ¼). Charged cells have Kumagai and Oba's correction, with r²SCAN's static permittivity (a mean of 9.8), and the two cells are aligned by the potential at the atoms farthest from the cores. A charge counts only where our own test finds its carriers bound to the defect, and not spread through the cell or along a core. A carrier that only a hybrid's own relaxation would trap is missed.", "search": "At the core the learned potential PET-MAD made 96 relaxations, from unlike hollows and other places and from random leaps. At each charge of the main search another learned potential relaxed 76 starts. In 104 more in all, the interstitial had changed places with a near atom. DFT relaxed 17 structures: the lowest of those, and at other charges its own lowest and some with a bond opened. The perfect crystal was searched likewise, with 15 in DFT.", "known_errors": "This kind of calculation missed its small check against measurements. In Si, r²SCAN binds neutral O 44% and neutral B 90% more strongly than measured, and neutral Au 53% more weakly, though measurements average over sites. A weaker check of sites, mostly against images of nitride alloys, passed with 9 of 10: in eight cases in GaN, AlN and diamond (four from one experiment) r²SCAN puts the solute on the observed side of the core, as its size alone would, and in GaN it picks the dislocation that gathers more Al, but not the one that gathers more Mg. Binding energies in other hosts, and the charge levels, are unchecked. In 15 repeats, a cell with 1.8 times the atoms changed r²SCAN's binding by 0.025 eV (3%) on average, and by up to 0.08 eV (20%) for a charged dopant in GaAs. In 5, a longer line changed it by 0.016 eV (1%) on average. In 29 random cases, two searches from different seeds, one twice as wide and neither with exchanges of atoms, gave main values within 0.05 eV in 25. For a vacancy and an interstitial in SiC they differed by 0.6 and 0.7 eV (19 and 66%). In 6 cases the energy at some charge differed by over 0.1 eV, so the other charges and the levels are less sure. On 67 bindings in 14 semiconductors, r²SCAN in VASP differed by 0.024 eV (2%) on average, and at most by 0.18 eV (43%), for Cu in InP. That leaves out five in which VASP ended in another spin state, and those in which it gave no value. In 58 tests of r²SCAN, PBEsol and RPBE on small cells, these settings gave forces within 0.5% of those at 600 eV with the default cores.", "doubts": ["Some of these results are doubtful; see the notes after them."], "charge": {"at_the_core": 2, "in_the_perfect_crystal": 3}, "binding_energy_eV": {"r²SCAN": 5.74, "HSE06": 5.55, "dielectric-dependent r²SCAN hybrid": 5.93}, "agreement": "All find attraction. They span 0.38 eV, or 7% of their mean size.", "by_charge": {"+3": {"r²SCAN at the core": "not calculated", "r²SCAN in the perfect crystal": "a central Si with 4 C at 1.83–1.84 Å, 1.0 μB"}, "+2": {"r²SCAN at the core": "a central Si with 4 C at 1.75–1.92 Å, 0.0 μB", "r²SCAN in the perfect crystal": "a central Si with 4 C at 1.83–1.84 Å, 0.0 μB", "binding_eV": {"r²SCAN": 6.16, "HSE06": 6.18}}, "+1": {"r²SCAN at the core": "a central Si with 3 C at 1.75–1.88 Å, 1.0 μB, and metastable, as freeing carriers to a band gains 0.19 eV", "r²SCAN in the perfect crystal": "a central Si with 4 C at 1.83–1.84 Å, 1.0 μB"}, "0": {"r²SCAN at the core": "a central Si with 3 C + 1 Si at 1.76–2.10 Å, 0.0 μB", "r²SCAN in the perfect crystal": "2 Si + 2 C at 1.04–1.68 Å from the defect's middle, 0.0 μB", "binding_eV": {"r²SCAN": 5.63, "HSE06": 5.67}}, "−1": {"r²SCAN at the core": "not calculated", "r²SCAN in the perfect crystal": "leaves electrons in a band"}, "−2": {"r²SCAN at the core": "leaves electrons in a band", "r²SCAN in the perfect crystal": "leaves electrons in a band"}}, "charge_levels": {"about": "Transitions between the charges that count, in eV above the perfect crystal's valence edge, so with no shallow, hydrogen-like ones. HSE06 has only the charges that r²SCAN makes stable, or nearly so, in or near its gap, at the core or in the crystal. The core's are given only within the window in which the clean core stays neutral, as judged by the clean array's bands and by opening a bond to trap two carriers.", "r²SCAN": {"crystal's_gap": 1.72, "in_the_perfect_crystal": {"+3/+2": 1.28, "+2/0": 1.42}, "window": [0.49, 1.72], "at_the_core": {"+2/0": 1.69}, "binding_eV_with_the_Fermi_level_at_the_window's_ends": [5.37, 5.63]}, "HSE06": {"crystal's_gap": 2.23, "in_the_perfect_crystal": {"+3/+2": 1.74, "+2/0": 1.85}, "window": [0.53, 2.23], "at_the_core": {"+2/0": 2.11}, "binding_eV_with_the_Fermi_level_at_the_window's_ends": [4.97, 5.67]}}, "by_place": {"about": "r²SCAN's binding at each unlike place that it relaxed, with the charge 0 there and in the perfect crystal. It leaves out 1 where the defect didn't hold that charge or the other dislocation changed, which may be lower.", "columns": ["x from the core's middle (Å)", "y", "the clean site's volume (% over the crystal's)", "nearest atoms", "binding (eV)"], "rows": [[-1.3, 0.3, 4.0, "a central Si with 3 C + 1 Si at 1.76–2.10 Å", 5.63], [-0.6, -0.7, -0.1, "a central Si with 3 C at 1.77–1.90 Å", 5.46], [-1.4, 0.4, 2.0, "2 Si + 1 C at 0.71–1.58 Å from the defect's middle", 5.18]]}, "structures_in_r²SCAN": {"about": "Of the main states. Atoms are given in Å from the middle of the defect, with z along the line, and at the core y normal to {111}. The crystal's nearest neighbours are 1.89 Å apart. An interstitial's clean site is the six nearest atoms of the clean cell.", "clean_core": {"period_ang": 6.16, "in_6.16_ang_of_line": {"rings_of_3_4_5_or_7_atoms": {"5": 3}, "atoms_without_their_four_usual_neighbours": {"C bonded to 1 C and 3 Si": 2}}, "shortest_and_longest_bonds_ang": {"Si–C": [1.81, 1.98], "C–C": [1.74, 1.74]}, "least_and_greatest_bond_angle_deg": [89, 128]}, "at_the_core": {"ang_from_the_core's_middle": 1.0, "side": "the extra half-plane's (compressed)", "clean_site's_Voronoi_volume_percent_over_the_crystal's": -0.3, "electron's_potential_energy_at_the_clean_site_over_the_far_atoms'_eV": -0.16, "nearest_atoms": "a central Si with 4 C at 1.75–1.92 Å", "host_atoms_that_moved_over_0.3_bonds": 2, "moment_added_to_the_cell_muB": 0.0, "charge_correction_eV": 0.37, "atoms": ["Si 0.09 -0.05 0.10", "C -0.60 0.34 -1.46", "C -0.53 0.37 1.71", "C 1.87 0.49 -0.05", "C 0.27 -1.96 0.14", "Si -0.67 -1.53 -1.57", "Si 1.10 1.26 1.70", "Si 1.00 1.19 -1.83", "Si -0.64 -1.48 1.90", "Si 2.13 -1.45 0.03", "Si -2.24 1.14 -1.10", "C -3.10 0.51 0.45", "Si -2.19 1.15 2.03", "C 0.85 3.02 1.16", "C -2.38 -2.06 -1.25"]}, "in_the_perfect_crystal": {"nearest_atoms": "a central Si with 4 C at 1.83–1.84 Å", "host_atoms_that_moved_over_0.3_bonds": 0, "moment_added_to_the_cell_muB": 1.0, "charge_correction_eV": 0.89, "atoms": ["Si 0.00 0.00 0.00", "C -0.87 0.58 1.50", "C -0.87 0.58 -1.51", "C 1.74 0.58 0.00", "C 0.00 -1.83 0.00", "Si 0.97 1.36 1.68", "Si 0.97 1.36 -1.68", "Si -1.94 1.36 0.00", "Si -0.98 -1.39 1.70", "Si -0.98 -1.39 -1.70", "Si 1.97 -1.39 0.00"]}}, "notes_on_the_results": {"doubts": ["Our DFT code warned of gap_may_close in HSE06 and the dielectric-dependent r²SCAN hybrid.", "Our DFT code warned of replaced_spins in r²SCAN."]}, "run_times": ["r²SCAN relaxation of the host alone in the dipole's cell, with a search for lower electronic states, in our DFT code (576 atoms): 290 s on 16 vCPUs (AMD EPYC).", "a search of a defect's sites and shapes, with the learned potential PET-MAD, 2 runs (576 atoms): 575 to 837 s each on 16 vCPUs (AMD EPYC).", "r²SCAN relaxation of the defect in the dipole's cell, with a search for lower electronic states, in our DFT code, 17 runs (577 atoms): 19 to 50 s each on one H100.", "relaxations with a learned potential, and not DFT, 15 runs (577 atoms): 11 to 31 s each on one shared H100.", "HSE06 single point of the defect in the dipole's cell, with a search for lower electronic states, in our DFT code, 2 runs (577 atoms): 29 to 30 s each on one H100.", "HSE06 single point of the host alone in the dipole's cell, with a search for lower electronic states, in our DFT code (576 atoms): 27 s on one H200.", "r²SCAN relaxation of carriers that the clean core traps, in the dipole's cell, with a search for lower electronic states, in our DFT code, 2 runs (576 atoms): 24 to 25 s each on one H100.", "HSE06 single point of carriers that the clean core traps, in the dipole's cell, with a search for lower electronic states, in our DFT code (576 atoms): 36 s on one H100.", "dielectric-dependent r²SCAN hybrid single point of the defect in the dipole's cell, with a search for lower electronic states, in our DFT code (577 atoms): 39 s on one H100.", "dielectric-dependent r²SCAN hybrid single point of the host alone in the dipole's cell, with a search for lower electronic states, in our DFT code (576 atoms): 38 s on one H200.", "r²SCAN relaxation of the host alone in the perfect supercell, with a search for lower electronic states, in our DFT code (576 atoms): 245 s on 16 vCPUs (AMD EPYC).", "r²SCAN relaxation of the defect in the perfect supercell, with a search for lower electronic states, in our DFT code, 15 runs (577 atoms): 18 to 37 s each on one H100.", "HSE06 single point of the defect in the perfect supercell, with a search for lower electronic states, in our DFT code, 4 runs (577 atoms): 30 to 58 s each on one H100.", "HSE06 single point of the host alone in the perfect supercell, with a search for lower electronic states, in our DFT code (576 atoms): 29 s on one H200.", "dielectric-dependent r²SCAN hybrid single point of the defect in the perfect supercell, with a search for lower electronic states, in our DFT code (577 atoms): 46 s on one H100.", "dielectric-dependent r²SCAN hybrid single point of the host alone in the perfect supercell, with a search for lower electronic states, in our DFT code (576 atoms): 36 s on one H200."]}